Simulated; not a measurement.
{"title": "H* + H* → H₂(g), at neighbouring atoms of two dimers in one row (Si–H and Si–H) on H-covered Si(001)-2×1, strained by −1.5% in its plane", "sort": "recombinative desorption", "process": "epitaxy on Si from the vapour, or its doping, pretreatment or contamination", "equation": "H* + H* → H₂(g)", "surface": "H-covered Si(001)-2×1, strained by −1.5% in its plane: rows of dimers, eight to a cell. Each dangling bond bears H. The site is neighbouring atoms of two dimers in one row (Si and Si), which each bear H. In the equation, * marks a group on the surface.", "series": [{"series": "recombinative desorption, as the strain changes (reaction: H* + H* → H₂(g); crystal: Si; face: (001)-2×1; cover of the other sites: H; at neighbouring atoms of two dimers in one row (Si–H and Si–H))", "what_changes": "the strain", "here": "strained by −1.5% in its plane"}, {"series": "recombinative desorption, as the site changes (reaction: H* + H* → H₂(g); crystal: Si; face: (001)-2×1; cover of the other sites: H; strain: strained by −1.5% in its plane)", "what_changes": "the site", "here": "at neighbouring atoms of two dimers in one row (Si–H and Si–H)"}, {"series": "recombinative desorption, as the cover of the other sites changes (reaction: H* + H* → H₂(g); crystal: Si; face: (001)-2×1; strain: strained by −1.5% in its plane; at neighbouring atoms of two dimers in one row (Si–H and Si–H))", "what_changes": "the cover of the other sites", "here": "H"}, {"series": "recombinative desorption, as the reaction changes (crystal: Si; face: (001)-2×1; cover of the other sites: H; site: neighbouring atoms of two dimers in one row; strain: strained by −1.5% in its plane)", "what_changes": "the reaction", "here": "H* + H* → H₂(g), at neighbouring atoms of two dimers in one row (Si–H and Si–H)"}, {"series": "recombinative desorption, as the crystal changes (reaction: H* + H* → H₂(g); face: (001)-2×1; cover of the other sites: H; site: neighbouring atoms of two dimers in one row; strain: strained by −1.5% in its plane)", "what_changes": "the crystal", "here": "Si, at neighbouring atoms of two dimers in one row (Si–H and Si–H)"}], "method": {"slab": "The slab has 7 atomic layers, and was built, before its strain, at the bulk's r²SCAN+rVV10 lattice constants. Its lowest two layers are held, as is the underside's ending of H. The top's reconstruction and cover were chosen, and weren't tested against others. For this record DFT relaxed all but the 64 held atoms of the slab's 160 (Si₁₁₂H₄₈), in a periodic cell of 15.14 by 15.14 Å at 90° (2.29 nm²) that is 25 Å high.", "dft": "Plane-wave PAW DFT in our DFT code, with a cutoff of 510 eV (around which the plane waves fade out), the single k-point (0.25, 0.25), Gaussian smearing of 0.02 eV and a dipole correction. Each gas is one molecule in a box, at the same cutoff. Structures were converged on r²SCAN+rVV10's own forces, to 0.03 eV/Å unless a doubt says otherwise, by our optimiser, in which a learned potential only chooses the next point. Each energy is then a single point with a search for lower electronic states, magnetic ones included. The values in HSE06-D3(BJ), rev-vdW-DF2, RPBE and ωB97M-V are such single points on r²SCAN+rVV10's structures, and not those methods' own minima or saddles. RPBE has no dispersion term, so can put a state that dispersion binds, as it does a large adsorbed molecule, far too high.", "search": "Paths were searched with the potential PET-MAD (PET-MAD-S 1.6, learned from r²SCAN without spin), with D3(BJ) added. From 1 choice of reacting atoms it relaxed 95 poses with the bonds half made, tried to climb from 1 of them to saddles, and drove the bonds from 10 other starts, and found 11 paths, repeats included. One of the lowest paths was then tried in DFT. Each saddle has a negative curvature in DFT, and was followed down on both sides. A lower path, or another reaction altogether, may exist.", "zero_point_terms": "They are harmonic, from the vibrations of 11 atoms at and around the reacting bonds, with all the others held. Each is for r²SCAN+rVV10's own states, and needn't suit a method whose value is between others."}, "known_errors": ["This sort of step missed our check against measurements. Against 6 measured barriers to the desorption of H₂ from Si, Ge and diamond, and of HCl and HBr from Ge, with zero-point terms added and the lowest of our mechanisms for each, r²SCAN+rVV10 was off by 0.33 eV on average (15% of their mean size), and too high in 4. On the same structures the error was 0.34 eV (15%) in HSE06-D3(BJ), 0.43 eV (19%) in rev-vdW-DF2, 0.49 eV (21%) in RPBE. Of 8 differences over 0.3 eV between those cases, r²SCAN+rVV10 had the right sign in 8, and was off by 0.63 eV (39%) on average. Most of the references rest on desorption peaks with an assumed prefactor, and are uncertain by about 15%. The largest misses, on diamond, are each for one mechanism. ", "In 94 random steps of this kind, a second search with two to four times the tries found a path more than 0.1 eV lower, or one with no barrier, in 6, where barriers averaged 1.0 eV. Six slower ones hadn't ended, and neither search can find a mechanism that wasn't among its routes.", "On our structures, mostly of non-metals, VASP's single points repeated 133 of r²SCAN+rVV10's barriers to 0.008 eV on average (1% of their mean size), and 159 reaction energies to 0.012 eV (1%). A finer k-mesh moved such values by under 0.01 eV on average (under 1%), and by 0.17 eV at most.", "Energies are electronic ones, extrapolated to no smearing, with no zero-point, thermal or entropy terms and no spin–orbit coupling. They hold for this slab and coverage, and the slab's size wasn't varied for this case."], "reacting_bonds": {"site_and_mechanism": "the two groups join and leave", "bonds_to_form": ["H159–H160"], "bonds_to_break": ["Si11–H159", "Si15–H160"]}, "outcome": "One saddle was found on the path.", "values": [{"quantity": "barrier", "definition": "The energy of the saddle less that of the surface before the step.", "eV": {"r²SCAN+rVV10": 2.34, "HSE06-D3(BJ)": 2.31, "rev-vdW-DF2": 2.09, "RPBE": 2.12, "ωB97M-V": 2.83}, "agreement": "The slab's 4 methods with dispersion span 0.74 eV, or 32% of r²SCAN+rVV10's value.", "zero_point_term_to_add_eV": {"r²SCAN+rVV10": -0.1}}, {"quantity": "reverse barrier", "definition": "The energy of the saddle less that of the path's end.", "eV": {"r²SCAN+rVV10": 0.05, "HSE06-D3(BJ)": 0.04, "rev-vdW-DF2": -0.09, "RPBE": -0.01, "ωB97M-V": 0.14}, "agreement": "The slab's 4 methods with dispersion disagree on the sign, and span 0.23 eV.", "zero_point_term_to_add_eV": {"r²SCAN+rVV10": 0.02}}, {"quantity": "largest rise", "definition": "Each method's own largest rise from one state to a later one, between the reactants and the products, among the states that it calculated. In r²SCAN+rVV10 it's from the surface before the step to the saddle.", "eV": {"r²SCAN+rVV10": 2.34, "HSE06-D3(BJ)": 2.35, "rev-vdW-DF2": 2.26, "RPBE": 2.13, "ωB97M-V": 2.83}, "agreement": "The slab's 4 methods with dispersion span 0.57 eV, or 24% of r²SCAN+rVV10's value.", "zero_point_term_to_add_eV": {"r²SCAN+rVV10": -0.1}}, {"quantity": "reaction energy", "definition": "The energy of the products apart less that of the surface before the step. It's negative where the step releases energy. The surface after is the lowest of 3 relaxed forms.", "eV": {"r²SCAN+rVV10": 2.33, "HSE06-D3(BJ)": 2.35, "rev-vdW-DF2": 2.26, "RPBE": 2.11, "ωB97M-V": 2.74}, "agreement": "The slab's 4 methods with dispersion agree on the sign, and span 0.48 eV, or 21% of r²SCAN+rVV10's value. RPBE, without dispersion, has the same sign as r²SCAN+rVV10.", "zero_point_term_to_add_eV": {"r²SCAN+rVV10": -0.16}}, {"quantity": "reaction energy before anything leaves", "definition": "The energy of the path's end less that of the surface before the step.", "eV": {"r²SCAN+rVV10": 2.29, "HSE06-D3(BJ)": 2.27, "rev-vdW-DF2": 2.18, "RPBE": 2.13, "ωB97M-V": 2.69}, "agreement": "The slab's 4 methods with dispersion agree on the sign, and span 0.51 eV, or 22% of r²SCAN+rVV10's value. RPBE, without dispersion, has the same sign as r²SCAN+rVV10.", "zero_point_term_to_add_eV": {"r²SCAN+rVV10": -0.12}}, {"quantity": "desorption energy of what leaves", "definition": "The energy of the products apart less that of the path's end. It includes the surface's relaxation afterwards, and no barrier to it was searched for.", "eV": {"r²SCAN+rVV10": 0.04, "HSE06-D3(BJ)": 0.08, "rev-vdW-DF2": 0.09, "RPBE": -0.02, "ωB97M-V": 0.05}, "agreement": "The slab's 4 methods with dispersion agree on the sign, and span 0.05 eV.", "zero_point_term_to_add_eV": {"r²SCAN+rVV10": -0.04}}], "rate_constants": {"about": "log₁₀ of rates in s⁻¹ over one saddle at one site, by harmonic transition-state theory. Each takes its method's energies, and r²SCAN+rVV10's quantum vibrations of the atoms that the zero-point terms cover, with those under 50 cm⁻¹ raised to that. The spread is that of the methods with dispersion. It isn't the whole error, since tunnelling, other paths, anharmonic motion and the other atoms' entropy are left out. None is given where a barrier is too low for the theory, or from a molecule that the method binds by under 3kT. They haven't been checked against measurements, and aren't rates of growth or etching.", "tables": [{"of": "From the surface before the step over the saddle.", "rates": [{"celsius": 400, "log10_per_second": {"r²SCAN+rVV10": -3.1, "HSE06-D3(BJ)": -2.9, "rev-vdW-DF2": -1.2, "RPBE": -1.5, "ωB97M-V": -6.7}, "spread_in_decades": 5.5}, {"celsius": 600, "log10_per_second": {"r²SCAN+rVV10": 0.9, "HSE06-D3(BJ)": 1.1, "rev-vdW-DF2": 2.4, "RPBE": 2.1, "ωB97M-V": -1.9}, "spread_in_decades": 4.3}, {"celsius": 800, "log10_per_second": {"r²SCAN+rVV10": 3.4, "HSE06-D3(BJ)": 3.5, "rev-vdW-DF2": 4.6, "RPBE": 4.4, "ωB97M-V": 1.1}, "spread_in_decades": 3.5}, {"celsius": 1000, "log10_per_second": {"r²SCAN+rVV10": 5.2, "HSE06-D3(BJ)": 5.2, "rev-vdW-DF2": 6.1, "RPBE": 6.0, "ωB97M-V": 3.2}, "spread_in_decades": 2.9}]}]}, "states": {"about": "All of these are r²SCAN+rVV10's, unless a key names another method. An atom's number is its place in the cell, and a bonded neighbour is any atom within about 1.3 times the sum of the covalent radii, which at a saddle can be a mere contact. Energies count from the surface before the step, with any arriving gas far away. An imaginary wavenumber is from DFT's curvature along a direction that the optimiser's model gave, so its size is a lower limit. Stiff vibrations are the harmonic ones above 1300 cm⁻¹, of the atoms around the reacting bonds alone. Bader's charges are left out where their basins were doubtful, and on a slab with covalent bonds between like atoms, where their signs can mislead. Löwdin's are on another scale, and are too positive by the electrons that their orbitals miss, as their mean shows. Atoms' moments are Hirshfeld's. A slab's gap and edges are those of the whole thin slab at its k-points, surface states and underside included, so they aren't the material's own. Those points omit Γ, so they can overstate even the slab's gap, and serve only to compare states. Where a molecule has no bound empty level, its LUMO is a state of its box. The dipole is the whole cell's, and is positive where its positive end is on top.", "in_order": [{"state": "the surface before the step", "is": "a minimum", "energy_eV": 0.0, "lengths_Å": {"H159–H160": 3.79, "Si11–H159": 1.49, "Si15–H160": 1.49}, "stiff_vibrations_per_cm": [2155, 2157, 2161, 2164], "bonded_neighbours_Å": {"Si11": "H159 1.49, Si27 2.34, Si23 2.34, Si12 2.40", "Si15": "H160 1.49, Si31 2.34, Si27 2.34, Si16 2.40", "H159": "Si11 1.49", "H160": "Si15 1.49"}, "loewdin_charges_e": {"Si11": 0.15, "Si15": 0.15, "H159": -0.04, "H160": -0.04, "mean of all atoms": 0.04}, "gap_eV": {"r²SCAN+rVV10": 1.93, "HSE06-D3(BJ)": 2.41}, "band_edges_from_the_vacuum_eV": {"r²SCAN+rVV10": {"highest_filled": -5.28, "lowest_empty": -3.35}, "HSE06-D3(BJ)": {"highest_filled": -5.54, "lowest_empty": -3.13}}, "dipole_e_Å": 0.24}, {"state": "the path's start", "is": "a minimum", "energy_eV": 0.0, "lengths_Å": {"H159–H160": 3.79, "Si11–H159": 1.49, "Si15–H160": 1.49}}, {"state": "the saddle", "is": "a saddle", "energy_eV": 2.34, "lengths_Å": {"H159–H160": 0.79, "Si11–H159": 2.31, "Si15–H160": 2.31}, "angles_deg": {"Si11–H159–H160": 129, "Si15–H160–H159": 129}, "imaginary_wavenumber_per_cm": 299, "stiff_vibrations_per_cm": [2157, 2159, 3289], "bonded_neighbours_Å": {"Si11": "Si27 2.32, Si23 2.34, Si12 2.40", "Si15": "Si27 2.32, Si31 2.34, Si16 2.40", "H159": "H160 0.79", "H160": "H159 0.79"}, "loewdin_charges_e": {"Si11": 0.02, "Si15": 0.02, "H159": 0.02, "H160": 0.02, "mean of all atoms": 0.04}, "moments_muB": {"cell": 0.0, "Si15": 0.32, "Si11": -0.32}, "gap_eV": {"r²SCAN+rVV10": 1.28, "HSE06-D3(BJ)": 1.61}, "dipole_e_Å": 0.21}, {"state": "the path's end", "is": "a minimum", "energy_eV": 2.29, "lengths_Å": {"H159–H160": 0.75, "Si11–H159": 3.03, "Si15–H160": 2.99}, "stiff_vibrations_per_cm": [2160, 2162, 4304], "bonded_neighbours_Å": {"Si11": "Si27 2.32, Si23 2.32, Si12 2.39", "Si15": "Si27 2.32, Si31 2.32, Si16 2.39", "H159": "H160 0.75", "H160": "H159 0.75"}, "loewdin_charges_e": {"Si11": 0.02, "Si15": 0.02, "H159": 0.03, "H160": 0.03, "mean of all atoms": 0.04}, "moments_muB": {"cell": 0.0, "Si15": 0.53, "Si11": -0.53}, "gap_eV": {"r²SCAN+rVV10": 1.27, "HSE06-D3(BJ)": 1.59}, "dipole_e_Å": 0.22}, {"state": "the surface after the step", "is": "a minimum", "stiff_vibrations_per_cm": [2160, 2162], "bonded_neighbours_Å": {"Si11": "Si27 2.32, Si23 2.32, Si12 2.39", "Si15": "Si27 2.33, Si31 2.33, Si16 2.39"}, "loewdin_charges_e": {"Si11": 0.03, "Si15": 0.03, "mean of all atoms": 0.04}, "moments_muB": {"cell": 0.0, "Si15": 0.57, "Si11": -0.57}, "gap_eV": {"r²SCAN+rVV10": 1.25, "HSE06-D3(BJ)": 1.57}, "band_edges_from_the_vacuum_eV": {"r²SCAN+rVV10": {"highest_filled": -5.14, "lowest_empty": -3.89}, "HSE06-D3(BJ)": {"highest_filled": -5.31, "lowest_empty": -3.74}}, "dipole_e_Å": 0.21}, {"state": "the leaving gas", "is": "a molecule of H₂", "lengths_Å": {"H159–H160": 0.74}, "stiff_vibrations_per_cm": [4432], "bonded_neighbours_Å": {"H159": "H160 0.74", "H160": "H159 0.74"}, "loewdin_charges_e": {"H159": 0.04, "H160": 0.04, "mean of all atoms": 0.04}, "homo_lumo_gap_eV": {"r²SCAN+rVV10": 10.91, "HSE06-D3(BJ)": 11.49}}]}, "structures": {"about": "Positions in Å of the reacting groups and the atoms that hold them, with the vacuum along +z. The slab is periodic in its plane, so two bonded atoms may be printed a cell apart. The minima and saddles are r²SCAN+rVV10's.", "the path's start": "Si11 8.27 7.57 15.09; Si12 10.67 7.57 15.10; Si15 8.27 11.36 15.09; Si16 10.67 11.36 15.10; Si23 7.67 5.68 13.85; Si27 7.67 9.46 13.85; Si31 7.67 13.25 13.85; H159 7.71 7.57 16.48; H160 7.71 11.36 16.48", "the saddle": "Si11 8.27 7.61 15.06; Si12 10.67 7.58 15.09; Si15 8.28 11.32 15.05; Si16 10.67 11.35 15.09; Si23 7.66 5.68 13.87; Si27 7.65 9.46 13.82; Si31 7.66 13.25 13.87; H159 7.97 9.07 16.81; H160 7.97 9.87 16.81", "the path's end": "Si11 8.28 7.55 15.04; Si12 10.68 7.57 15.10; Si15 8.29 11.37 15.04; Si16 10.68 11.36 15.09; Si23 7.67 5.66 13.84; Si27 7.64 9.46 13.89; Si31 7.67 13.27 13.84; H159 8.03 9.12 17.62; H160 8.03 9.87 17.60"}, "run_times": ["relaxations with the learned potential PET-MAD and D3(BJ) (160 atoms): 32 s on 8 vCPUs (AMD EPYC).", "search for the step's paths with the learned potential PET-MAD and D3(BJ) (160 atoms): 862 s on 16 vCPUs (AMD EPYC).", "r²SCAN+rVV10 relaxation in our DFT code, with the learned potential PET-MAD choosing the steps, 4 runs (158 to 160 atoms): 73 to 270 s each on 16 vCPUs (AMD EPYC, Intel Xeon).", "r²SCAN+rVV10 single point in our DFT code, with a search for lower electronic states, 8 runs (158 to 160 atoms): 126 to 535 s each on 16 vCPUs (AMD EPYC, Intel Xeon).", "r²SCAN+rVV10 search for saddles and their ends in our DFT code, with the learned potential PET-MAD choosing the steps (160 atoms): 1,096 s on 16 vCPUs (AMD EPYC).", "r²SCAN+rVV10 relaxation of a molecule in our DFT code, with the learned potential PET-MAD choosing the steps (2 atoms): 30 s on 8 vCPUs (Intel Xeon).", "r²SCAN+rVV10 single point of a molecule in our DFT code, with a search for lower electronic states (2 atoms): 66 s on 8 vCPUs (Intel Xeon).", "rev-vdW-DF2 single point of a molecule in our DFT code, with a search for lower electronic states (2 atoms): 8 s on 8 vCPUs (AMD EPYC).", "RPBE single point of a molecule in our DFT code, with a search for lower electronic states (2 atoms): 6 s on 8 vCPUs (AMD EPYC).", "HSE06-D3(BJ) single point of a molecule in our DFT code, with a search for lower electronic states (2 atoms): 10 s on 8 vCPUs (AMD EPYC).", "ωB97M-V single point of a molecule in our DFT code, with a search for lower electronic states (2 atoms): 26 s on 8 vCPUs (AMD EPYC).", "rev-vdW-DF2 single point in our DFT code, with a search for lower electronic states (160 atoms): 100 s on 16 vCPUs (AMD EPYC).", "RPBE single point in our DFT code, with a search for lower electronic states (160 atoms): 66 s on 16 vCPUs (AMD EPYC).", "HSE06-D3(BJ) single point in our DFT code, with a search for lower electronic states (160 atoms): 23 s on one H200.", "ωB97M-V single point in our DFT code, with a search for lower electronic states (160 atoms): 65 s on one H200.", "rev-vdW-DF2 single points on 3 structures in our DFT code, with a search for lower electronic states (160 atoms): 919 s on 16 vCPUs (Intel Xeon).", "RPBE single points on 3 structures in our DFT code, with a search for lower electronic states (160 atoms): 457 s on 16 vCPUs (AMD EPYC).", "HSE06-D3(BJ) single points on 3 structures in our DFT code, with a search for lower electronic states (160 atoms): 56 s on one H200.", "ωB97M-V single points on 3 structures in our DFT code, with a search for lower electronic states (160 atoms): 368 s on one H200.", "r²SCAN+rVV10 force constants by finite differences in our DFT code, 4 runs (158 to 160 atoms): 1,190 to 4,276 s each on 16 vCPUs (AMD EPYC, Intel Xeon).", "r²SCAN+rVV10 force constants by finite differences in our DFT code (2 atoms): 22 s on 8 vCPUs (AMD EPYC)."]}